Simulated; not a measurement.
{"formula": "BiPaS4", "space_group": "P2/m", "property": "effective masses", "method": {"name": "r²SCAN+rVV10 without spin–orbit coupling or phonons, as the bare bands' conductivity masses, averaged over each edge's carriers at 300 K", "program": "The DFT code and BoltzTraP2 26.3.1", "known_error": "We have no test on f bands, whose masses depend strongly on the functional."}, "notes": ["The layers lie in the bc plane.", "A carrier's mass is the harmonic mean over directions.", "The distance to the next band is the least at one k-point, among the states within 0.1 eV of the edge.", "Values are capped at 50 mₑ. A heavier mass is only rough, and the interpolation's noise can make it far too light.", "In reality an actinide's 5f bands are much changed by spin–orbit coupling and by correlation, which are left out, so the figures for any edge that is made of them are only a rough guide.", "Coordinates of k are in the reciprocal axes of the conventional cell.", "The remaining notes are on the crystal's structure and ground state.", "Few compounds of Pa have been made, so a missing competing phase is likelier than usual.", "Without spin–orbit coupling, the gap in r²SCAN+rVV10 of a compound of Pb, Bi or Po can be far wider than the real one, as it is in PbTe and Bi₂Te₃.", "With spin–orbit coupling a gap in r²SCAN+rVV10 is usually too narrow, so it needn't be nearer the real one than the gap without."], "structure": {"cell": {"a": 5.822, "b": 4.054, "c": 6.949, "beta": 90.07}, "sites": [["Bi", "1a", 0, 0, 0], ["Pa", "1f", 0, 0.5, 0.5], ["S", "2m", 0.2422, 0, 0.3504], ["S", "2n", 0.2482, 0.5, 0.8127]], "relaxed_in": "r²SCAN+rVV10", "starting_structure": "a calculated one from the Open Quantum Materials Database"}, "values": {"electron_mass_mₑ": 2.7, "electron_masses_by_direction_mₑ": {"along c": 1.6, "along b": 2.1, "along a": "over 50"}, "electron_mass_within_layers_mₑ": 1.8, "electron_density_of_states_mass_mₑ": 6.1, "effective_density_of_conduction_states_at_300_K_per_cm3": 3.8e+20, "conduction_bottom_at": "zone-boundary point k = (0, 0.5, 0.5)", "distance_to_the_next_conduction_band_eV": 0.08, "hole_mass_mₑ": 0.88, "hole_masses_by_direction_mₑ": {"at 6° from the normal to the ab plane": 0.34, "along b": 3.7, "at 6° from a": 4.3}, "hole_mass_within_layers_mₑ": 0.63, "hole_density_of_states_mass_mₑ": 2.1, "effective_density_of_valence_states_at_300_K_per_cm3": 7.4e+19, "valence_top_at": "zone-boundary point k = (0.5, 0.5, 0)", "distance_to_the_next_valence_band_eV": 0.38}, "ground_state": {"method": "r²SCAN+rVV10", "program": "dft", "energy_above_hull_meV_per_atom": 38, "magnetic_order": "none"}, "notes_on_the_results": {"notes": ["Electrons, whose edge lies at the zone-boundary point k = (0, 0.5, 0.5): 1.60 mₑ along c, 2.10 along b and 120 along a, with a harmonic mean of 2.71. Within the layers the mass runs from 1.60 mₑ along c to 2.10 along b, with a harmonic mean of 1.82. Their density-of-states mass, with all bands and valleys, is 6.12 mₑ. At the edge's own wavevector, the next band lies 0.19 eV higher. Among the states within 0.1 eV of the edge, that vertical distance falls to about 0.08 eV."]}, "run_times": {"this_property": ["r²SCAN+rVV10 single point with band energies, 2 runs (6 atoms, 60 k-points): 8 s (bands at 1 k-point) and 12 s (bands at 93 k-points) on 4 vCPUs (Intel Xeon).", "r²SCAN+rVV10 single point with band energies, 4 runs (6 atoms, 60 k-points): from 4 s (bands at 293 k-points) to 10 s (bands at 320 k-points) on 16 vCPUs, summing to 27 s.", "BoltzTraP2, band interpolation and Boltzmann transport (6 atoms, 6 bands, 611 irreducible k-points): 7 s on 4 vCPUs (AMD EPYC).", "Together these used 9.0 vCPU-minutes."]}}